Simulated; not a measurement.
{"formula": "ZnS", "space_group": "P6_3mc", "property": "an insulator's band gap by Slater's half-occupation idea, a semilocal stand-in for GW", "method": {"name": "the DFT-1/2 method, starting from the crystal as relaxed in r²SCAN", "program": "VASP 6.6.1; Quantum ESPRESSO 7.5 for the free atoms' tabulated potentials", "run_in": "PBEsol-1/2", "in_general": "Ferreira, Marques and Teles's method (2008) adds to PBEsol the change in an atom's potential on losing half an electron, cut off to give the widest gap. It is self-consistent, without spin–orbit coupling. Against Tran and Blaha's measured gaps (2017), ours average 0.3 eV too wide for 32 semiconductors (at worst 1.0), and too narrow for five wide-gap oxides (0.5), seven wide-gap halides (1.0), and copper(I) oxide and halides (0.9). Quantum ESPRESSO's atomic code gives that change in the potential, and VASP the levels. Our own scripts trim the change, add it to the PAW data, choose the shells and radii, and find the band edges.", "caveats": ["Its base functional and its rule for d shells were kept here partly because the alternatives overshot measured gaps further, and this crystal may have been among those compared."]}, "structure": {"cell": {"a": 3.806, "c": 6.245}, "sites": [["Zn", "2b", "1/3", "2/3", 0], ["S", "2b", "1/3", "2/3", 0.3743]], "relaxed_in": "r²SCAN", "starting_structure": "a measured one from the Crystallography Open Database"}, "values": {"band_gap_in_PBEsol-1/2_in_eV": 4.03, "excess_of_the_least_direct_gap_over_the_band_gap_in_PBEsol-1/2_in_eV": 0}, "notes_on_the_results": {"notes": ["Band gap in PBEsol-1/2, by VASP, on the structure that r²SCAN gave: 4.03 eV, direct, at Γ.", "In plain PBEsol, the valence top's projection on the atoms' orbitals is 75% S p and 20% Zn d. Zn 3d came to hold a quarter of it once another shell had been corrected. Half an electron was taken from each of S 3p and Zn 3d.", "The radii were scanned on a coarser k-mesh, where plain PBEsol gives a gap of 2.07 eV. With S 3p's potential cut off at 1.57, 1.84 and 2.16 Å, the gap is 3.76, 4.02 and 3.77 eV, against 2.40 without it, so 1.84 Å was taken. With Zn 3d's potential cut off at 0.61, 0.72 and 0.84 Å, the gap is 3.99, 4.02 and 3.98 eV, against 3.51 without it, so 0.71 Å was taken, at the peak of a curve through those.", "With the correction, the projection is 78% S p and 19% Zn d at the valence top, and 51% Zn s and 49% S s at the conduction bottom. Only 60% of the bottom projects on the atoms' orbitals, so much of it lies outside their spheres, which those shares don't show.", "Band gap in r²SCAN itself, by our DFT code in the ground state: 2.78 eV, direct, at Γ."]}, "run_times": {"this_calculation": ["VASP, PBEsol-1/2 ground state and band-edge search, with the coarser runs that choose the correction (4 atoms, 144 k-points): 1.9 min on 16 vCPUs (AMD EPYC)."]}}